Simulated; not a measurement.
{"series": "XPS shifts: perfect cells of amorphous In–Ga oxide (In:Ga = 1:1)", "what_changes": "the cell, or the atom", "about": "These values are gathered from the members' own records, and the series may have further members that aren't given here. A pair of members is compared in the methods that have both. The methods disagree on it if two put it in opposite orders, each by more than any stated margin, and it's otherwise too close to tell if one is within that margin. Signs are counted likewise. A percentage is null where the mean size is within the margin. Agreement between methods doesn't show that they're right.", "quantities": [{"quantity": "the binding energy of O 1s less In 3d's, less the same in crystalline In₂O₃, in eV", "methods_and_checks": ["Plane-wave PAW DFT in VASP 6.6.1, with the potentials In_d, Ga_d_GW, Zn, O and H, at 450 eV, in a periodic amorphous cell of about 72 metal atoms, made self-consistent at the one k-point (¼, ¼, ¼). Each run begins with a rough one in PBEsol, which in a charged cell gives a BRMIX warning, as it starts from neutral atoms. Every run is a single point at a structure that r²SCAN relaxed in our DFT code, in a cell that a learned potential had quenched. r²SCAN and LAK are meta-GGAs, and HSE06 is a screened hybrid. A shift is a core electron's binding energy, as XPS sees it, less its element's mean in the perfect cell. An initial-state shift has no hole, and is that of the depth of r²SCAN's 1s level, for the metals too. A shift with the hole comes from the cost in total energy of taking an electron from one atom's O 1s, In 3d, Ga 2p or Zn 2p shell and out of the cell, while the valence electrons relax, without spin, and the atoms and the other core electrons are held. That cost less the 1s level's depth is set against its mean over eight O, or two atoms of that metal, drawn at random from the perfect cell, and the difference is added to the initial-state shift. So a cell's drawn atoms of one element have the same mean shift in every method, and the methods' agreement on the metals is partly by construction. The crystals were relaxed in r²SCAN in VASP, and then run likewise. In, Ga and Zn count as bonded to O within 2.65, 2.35 and 2.5 Å, and to H within 2.45, 2.2 and 2.25, and H to O within 1.3. An initial-state shift can have the wrong sign beside a defect: in our first 450 or so defects, r²SCAN's hole added 0.4 to 1.0 eV at a hydroxyl, and took 0.3 to 1.0 eV from a metal with trapped electrons, 0.2 ± 0.1 from a hydride's metal and 0.1 ± 0.2 from an O beside a vacancy. Beside a charged defect that was alone, with no free carriers, the shifts would be roughly 0.2 eV higher for each positive charge and lower for each negative one, which can be 100% of them, and that isn't added. The few drawn atoms leave the zero of the shifts with a hole unsure by about 0.04 eV, or 8% of a shift of 0.5 eV. In five defects' cells, a cutoff of 600 eV or four k-points moved r²SCAN's shifts by at most 0.01 eV, or 2% of their mean size. Between gases, such shifts were within about 5% of those of PySCF with all electrons, though each metal had only two or three gases. No larger cell was tried, and no second code has repeated a film. Against hydroxyls' measured O 1s shifts in eight crystalline hydroxides and oxyhydroxides, r²SCAN's were 14% (0.16 eV) off on average, mostly too small, which passes our bar of 25%. LAK's and HSE06's were 12% off. In amorphous InGaZnO₄, ZnGa₂O₄ and ZnAl₂O₄, seven separations of O 1s from a metal's line, less the same in that metal's own oxide, were 92% (0.23 eV) off in r²SCAN, which misses that bar, though the sources themselves scatter by 0.1 to 0.3 eV. The shifts of metal–metal bonds in GaSe and InSe had the right sign and were 33% too small, but are too few for a test. No shift at a vacancy or a hydride was checked."], "members": [{"member": "cell 1", "r²SCAN": 0.01, "LAK": 0.02, "HSE06": 0.0}, {"member": "cell 2", "r²SCAN": 0.06, "LAK": 0.09, "HSE06": 0.04}, {"member": "cell 3", "r²SCAN": 0.01, "LAK": 0.01, "HSE06": 0.01}, {"member": "cell 4", "r²SCAN": 0.1, "LAK": 0.11, "HSE06": 0.07}, {"member": "cell 5", "r²SCAN": 0.12, "LAK": 0.14, "HSE06": 0.13}, {"member": "cell 6", "r²SCAN": 0.09, "LAK": 0.12, "HSE06": 0.07}, {"member": "cell 7", "r²SCAN": 0.12, "LAK": 0.14, "HSE06": 0.1}, {"member": "cell 8", "r²SCAN": 0.18, "LAK": 0.17, "HSE06": 0.19}], "agreement": {"margin": 0.05, "all methods": {"on_each_member's_sign": {"agree": 5, "disagree": 0, "too_close_to_tell": 3}, "on_each_pair's_order": {"agree": 12, "disagree": 0, "too_close_to_tell": 16}}, "LAK against r²SCAN": {"on_each_member's_sign": {"agree": 6, "disagree": 0, "too_close_to_tell": 2}, "on_each_pair's_order": {"agree": 12, "disagree": 0, "too_close_to_tell": 16}, "mean_difference": 0.0138, "mean_absolute_difference_as_percent_of_the_mean_size": 18.8, "mean_absolute_difference_in_changes_between_members_as_percent_of_their_mean_size": 24.4}, "HSE06 against r²SCAN": {"on_each_member's_sign": {"agree": 5, "disagree": 0, "too_close_to_tell": 3}, "on_each_pair's_order": {"agree": 17, "disagree": 0, "too_close_to_tell": 11}, "mean_difference": -0.01, "mean_absolute_difference_as_percent_of_the_mean_size": 17.4, "mean_absolute_difference_in_changes_between_members_as_percent_of_their_mean_size": 25.9}}}, {"quantity": "the binding energy of O 1s less Ga 2p's, less the same in crystalline β-Ga₂O₃, in eV", "methods_and_checks": ["Plane-wave PAW DFT in VASP 6.6.1, with the potentials In_d, Ga_d_GW, Zn, O and H, at 450 eV, in a periodic amorphous cell of about 72 metal atoms, made self-consistent at the one k-point (¼, ¼, ¼). Each run begins with a rough one in PBEsol, which in a charged cell gives a BRMIX warning, as it starts from neutral atoms. Every run is a single point at a structure that r²SCAN relaxed in our DFT code, in a cell that a learned potential had quenched. r²SCAN and LAK are meta-GGAs, and HSE06 is a screened hybrid. A shift is a core electron's binding energy, as XPS sees it, less its element's mean in the perfect cell. An initial-state shift has no hole, and is that of the depth of r²SCAN's 1s level, for the metals too. A shift with the hole comes from the cost in total energy of taking an electron from one atom's O 1s, In 3d, Ga 2p or Zn 2p shell and out of the cell, while the valence electrons relax, without spin, and the atoms and the other core electrons are held. That cost less the 1s level's depth is set against its mean over eight O, or two atoms of that metal, drawn at random from the perfect cell, and the difference is added to the initial-state shift. So a cell's drawn atoms of one element have the same mean shift in every method, and the methods' agreement on the metals is partly by construction. The crystals were relaxed in r²SCAN in VASP, and then run likewise. In, Ga and Zn count as bonded to O within 2.65, 2.35 and 2.5 Å, and to H within 2.45, 2.2 and 2.25, and H to O within 1.3. An initial-state shift can have the wrong sign beside a defect: in our first 450 or so defects, r²SCAN's hole added 0.4 to 1.0 eV at a hydroxyl, and took 0.3 to 1.0 eV from a metal with trapped electrons, 0.2 ± 0.1 from a hydride's metal and 0.1 ± 0.2 from an O beside a vacancy. Beside a charged defect that was alone, with no free carriers, the shifts would be roughly 0.2 eV higher for each positive charge and lower for each negative one, which can be 100% of them, and that isn't added. The few drawn atoms leave the zero of the shifts with a hole unsure by about 0.04 eV, or 8% of a shift of 0.5 eV. In five defects' cells, a cutoff of 600 eV or four k-points moved r²SCAN's shifts by at most 0.01 eV, or 2% of their mean size. Between gases, such shifts were within about 5% of those of PySCF with all electrons, though each metal had only two or three gases. No larger cell was tried, and no second code has repeated a film. Against hydroxyls' measured O 1s shifts in eight crystalline hydroxides and oxyhydroxides, r²SCAN's were 14% (0.16 eV) off on average, mostly too small, which passes our bar of 25%. LAK's and HSE06's were 12% off. In amorphous InGaZnO₄, ZnGa₂O₄ and ZnAl₂O₄, seven separations of O 1s from a metal's line, less the same in that metal's own oxide, were 92% (0.23 eV) off in r²SCAN, which misses that bar, though the sources themselves scatter by 0.1 to 0.3 eV. The shifts of metal–metal bonds in GaSe and InSe had the right sign and were 33% too small, but are too few for a test. No shift at a vacancy or a hydride was checked."], "members": [{"member": "cell 1", "r²SCAN": -0.37, "LAK": -0.35, "HSE06": -0.36}, {"member": "cell 2", "r²SCAN": -0.36, "LAK": -0.34, "HSE06": -0.34}, {"member": "cell 3", "r²SCAN": -0.18, "LAK": -0.17, "HSE06": -0.16}, {"member": "cell 4", "r²SCAN": -0.27, "LAK": -0.25, "HSE06": -0.27}, {"member": "cell 5", "r²SCAN": -0.45, "LAK": -0.4, "HSE06": -0.45}, {"member": "cell 6", "r²SCAN": -0.22, "LAK": -0.21, "HSE06": -0.2}, {"member": "cell 7", "r²SCAN": -0.34, "LAK": -0.33, "HSE06": -0.33}, {"member": "cell 8", "r²SCAN": -0.32, "LAK": -0.31, "HSE06": -0.3}], "agreement": {"margin": 0.05, "all methods": {"on_each_member's_sign": {"agree": 8, "disagree": 0}, "on_each_pair's_order": {"agree": 18, "disagree": 0, "too_close_to_tell": 10}}, "LAK against r²SCAN": {"on_each_member's_sign": {"agree": 8, "disagree": 0}, "on_each_pair's_order": {"agree": 18, "disagree": 0, "too_close_to_tell": 10}, "mean_difference": 0.0187, "mean_absolute_difference_as_percent_of_the_mean_size": 6.0, "mean_absolute_difference_in_changes_between_members_as_percent_of_their_mean_size": 12.6}, "HSE06 against r²SCAN": {"on_each_member's_sign": {"agree": 8, "disagree": 0}, "on_each_pair's_order": {"agree": 19, "disagree": 0, "too_close_to_tell": 9}, "mean_difference": 0.0125, "mean_absolute_difference_as_percent_of_the_mean_size": 4.0, "mean_absolute_difference_in_changes_between_members_as_percent_of_their_mean_size": 9.6}}}, {"quantity": "the Ga 2p shift of an atom drawn at random, with the hole, in eV", "methods_and_checks": ["Plane-wave PAW DFT in VASP 6.6.1, with the potentials In_d, Ga_d_GW, Zn, O and H, at 450 eV, in a periodic amorphous cell of about 72 metal atoms, made self-consistent at the one k-point (¼, ¼, ¼). Each run begins with a rough one in PBEsol, which in a charged cell gives a BRMIX warning, as it starts from neutral atoms. Every run is a single point at a structure that r²SCAN relaxed in our DFT code, in a cell that a learned potential had quenched. r²SCAN and LAK are meta-GGAs, and HSE06 is a screened hybrid. A shift is a core electron's binding energy, as XPS sees it, less its element's mean in the perfect cell. An initial-state shift has no hole, and is that of the depth of r²SCAN's 1s level, for the metals too. A shift with the hole comes from the cost in total energy of taking an electron from one atom's O 1s, In 3d, Ga 2p or Zn 2p shell and out of the cell, while the valence electrons relax, without spin, and the atoms and the other core electrons are held. That cost less the 1s level's depth is set against its mean over eight O, or two atoms of that metal, drawn at random from the perfect cell, and the difference is added to the initial-state shift. So a cell's drawn atoms of one element have the same mean shift in every method, and the methods' agreement on the metals is partly by construction. The crystals were relaxed in r²SCAN in VASP, and then run likewise. In, Ga and Zn count as bonded to O within 2.65, 2.35 and 2.5 Å, and to H within 2.45, 2.2 and 2.25, and H to O within 1.3. An initial-state shift can have the wrong sign beside a defect: in our first 450 or so defects, r²SCAN's hole added 0.4 to 1.0 eV at a hydroxyl, and took 0.3 to 1.0 eV from a metal with trapped electrons, 0.2 ± 0.1 from a hydride's metal and 0.1 ± 0.2 from an O beside a vacancy. Beside a charged defect that was alone, with no free carriers, the shifts would be roughly 0.2 eV higher for each positive charge and lower for each negative one, which can be 100% of them, and that isn't added. The few drawn atoms leave the zero of the shifts with a hole unsure by about 0.04 eV, or 8% of a shift of 0.5 eV. In five defects' cells, a cutoff of 600 eV or four k-points moved r²SCAN's shifts by at most 0.01 eV, or 2% of their mean size. Between gases, such shifts were within about 5% of those of PySCF with all electrons, though each metal had only two or three gases. No larger cell was tried, and no second code has repeated a film. Against hydroxyls' measured O 1s shifts in eight crystalline hydroxides and oxyhydroxides, r²SCAN's were 14% (0.16 eV) off on average, mostly too small, which passes our bar of 25%. LAK's and HSE06's were 12% off. In amorphous InGaZnO₄, ZnGa₂O₄ and ZnAl₂O₄, seven separations of O 1s from a metal's line, less the same in that metal's own oxide, were 92% (0.23 eV) off in r²SCAN, which misses that bar, though the sources themselves scatter by 0.1 to 0.3 eV. The shifts of metal–metal bonds in GaSe and InSe had the right sign and were 33% too small, but are too few for a test. No shift at a vacancy or a hydride was checked."], "members": [{"member": "cell 1, Ga 41 (4 O)", "r²SCAN": 0.28, "LAK": 0.29, "HSE06": 0.29}, {"member": "cell 1, Ga 53 (4 O)", "r²SCAN": 0.03, "LAK": 0.01, "HSE06": 0.02}, {"member": "cell 2, Ga 37 (5 O)", "r²SCAN": -0.14, "LAK": -0.13, "HSE06": -0.14}, {"member": "cell 2, Ga 62 (5 O)", "r²SCAN": -0.33, "LAK": -0.34, "HSE06": -0.33}, {"member": "cell 3, Ga 48 (4 O)", "r²SCAN": 0.11, "LAK": 0.1, "HSE06": 0.11}, {"member": "cell 3, Ga 63 (5 O)", "r²SCAN": -0.04, "LAK": -0.03, "HSE06": -0.04}, {"member": "cell 4, Ga 62 (4 O)", "r²SCAN": 0.3, "LAK": 0.3, "HSE06": 0.3}, {"member": "cell 4, Ga 69 (4 O)", "r²SCAN": 0.21, "LAK": 0.21, "HSE06": 0.21}, {"member": "cell 5, Ga 42 (4 O)", "r²SCAN": -0.36, "LAK": -0.35, "HSE06": -0.37}, {"member": "cell 5, Ga 53 (4 O)", "r²SCAN": -0.05, "LAK": -0.06, "HSE06": -0.04}, {"member": "cell 6, Ga 47 (5 O)", "r²SCAN": 0.13, "LAK": 0.13, "HSE06": 0.13}, {"member": "cell 6, Ga 51 (6 O)", "r²SCAN": -0.26, "LAK": -0.26, "HSE06": -0.27}, {"member": "cell 7, Ga 41 (5 O)", "r²SCAN": -0.04, "LAK": -0.02, "HSE06": -0.04}, {"member": "cell 7, Ga 49 (4 O)", "r²SCAN": -0.03, "LAK": -0.06, "HSE06": -0.04}, {"member": "cell 8, Ga 44 (5 O)", "r²SCAN": -0.4, "LAK": -0.38, "HSE06": -0.41}, {"member": "cell 8, Ga 60 (4 O)", "r²SCAN": 0.0, "LAK": -0.02, "HSE06": 0.01}], "agreement": {"margin": 0.05, "all methods": {"on_each_member's_sign": {"agree": 10, "disagree": 0, "too_close_to_tell": 6}, "on_each_pair's_order": {"agree": 102, "disagree": 0, "too_close_to_tell": 18}}, "LAK against r²SCAN": {"on_each_member's_sign": {"agree": 10, "disagree": 0, "too_close_to_tell": 6}, "on_each_pair's_order": {"agree": 102, "disagree": 0, "too_close_to_tell": 18}, "mean_difference": -0.00125, "mean_absolute_difference_as_percent_of_the_mean_size": 6.6, "mean_absolute_difference_in_changes_between_members_as_percent_of_their_mean_size": 6.6}, "HSE06 against r²SCAN": {"on_each_member's_sign": {"agree": 10, "disagree": 0, "too_close_to_tell": 6}, "on_each_pair's_order": {"agree": 105, "disagree": 0, "too_close_to_tell": 15}, "mean_difference": -0.00125, "mean_absolute_difference_as_percent_of_the_mean_size": 3.0, "mean_absolute_difference_in_changes_between_members_as_percent_of_their_mean_size": 3.1}}}, {"quantity": "the In 3d shift of an atom drawn at random, with the hole, in eV", "methods_and_checks": ["Plane-wave PAW DFT in VASP 6.6.1, with the potentials In_d, Ga_d_GW, Zn, O and H, at 450 eV, in a periodic amorphous cell of about 72 metal atoms, made self-consistent at the one k-point (¼, ¼, ¼). Each run begins with a rough one in PBEsol, which in a charged cell gives a BRMIX warning, as it starts from neutral atoms. Every run is a single point at a structure that r²SCAN relaxed in our DFT code, in a cell that a learned potential had quenched. r²SCAN and LAK are meta-GGAs, and HSE06 is a screened hybrid. A shift is a core electron's binding energy, as XPS sees it, less its element's mean in the perfect cell. An initial-state shift has no hole, and is that of the depth of r²SCAN's 1s level, for the metals too. A shift with the hole comes from the cost in total energy of taking an electron from one atom's O 1s, In 3d, Ga 2p or Zn 2p shell and out of the cell, while the valence electrons relax, without spin, and the atoms and the other core electrons are held. That cost less the 1s level's depth is set against its mean over eight O, or two atoms of that metal, drawn at random from the perfect cell, and the difference is added to the initial-state shift. So a cell's drawn atoms of one element have the same mean shift in every method, and the methods' agreement on the metals is partly by construction. The crystals were relaxed in r²SCAN in VASP, and then run likewise. In, Ga and Zn count as bonded to O within 2.65, 2.35 and 2.5 Å, and to H within 2.45, 2.2 and 2.25, and H to O within 1.3. An initial-state shift can have the wrong sign beside a defect: in our first 450 or so defects, r²SCAN's hole added 0.4 to 1.0 eV at a hydroxyl, and took 0.3 to 1.0 eV from a metal with trapped electrons, 0.2 ± 0.1 from a hydride's metal and 0.1 ± 0.2 from an O beside a vacancy. Beside a charged defect that was alone, with no free carriers, the shifts would be roughly 0.2 eV higher for each positive charge and lower for each negative one, which can be 100% of them, and that isn't added. The few drawn atoms leave the zero of the shifts with a hole unsure by about 0.04 eV, or 8% of a shift of 0.5 eV. In five defects' cells, a cutoff of 600 eV or four k-points moved r²SCAN's shifts by at most 0.01 eV, or 2% of their mean size. Between gases, such shifts were within about 5% of those of PySCF with all electrons, though each metal had only two or three gases. No larger cell was tried, and no second code has repeated a film. Against hydroxyls' measured O 1s shifts in eight crystalline hydroxides and oxyhydroxides, r²SCAN's were 14% (0.16 eV) off on average, mostly too small, which passes our bar of 25%. LAK's and HSE06's were 12% off. In amorphous InGaZnO₄, ZnGa₂O₄ and ZnAl₂O₄, seven separations of O 1s from a metal's line, less the same in that metal's own oxide, were 92% (0.23 eV) off in r²SCAN, which misses that bar, though the sources themselves scatter by 0.1 to 0.3 eV. The shifts of metal–metal bonds in GaSe and InSe had the right sign and were 33% too small, but are too few for a test. No shift at a vacancy or a hydride was checked."], "members": [{"member": "cell 1, In 25 (6 O)", "r²SCAN": -0.26, "LAK": -0.24, "HSE06": -0.27}, {"member": "cell 1, In 6 (5 O)", "r²SCAN": -0.11, "LAK": -0.13, "HSE06": -0.09}, {"member": "cell 2, In 11 (5 O)", "r²SCAN": -0.13, "LAK": -0.14, "HSE06": -0.13}, {"member": "cell 2, In 35 (5 O)", "r²SCAN": 0.13, "LAK": 0.14, "HSE06": 0.13}, {"member": "cell 3, In 1 (6 O)", "r²SCAN": -0.13, "LAK": -0.13, "HSE06": -0.12}, {"member": "cell 3, In 30 (6 O)", "r²SCAN": -0.21, "LAK": -0.21, "HSE06": -0.21}, {"member": "cell 4, In 23 (4 O)", "r²SCAN": -0.44, "LAK": -0.48, "HSE06": -0.44}, {"member": "cell 4, In 31 (6 O)", "r²SCAN": 0.51, "LAK": 0.55, "HSE06": 0.51}, {"member": "cell 5, In 11 (6 O)", "r²SCAN": -0.74, "LAK": -0.77, "HSE06": -0.75}, {"member": "cell 5, In 9 (6 O)", "r²SCAN": -0.05, "LAK": -0.02, "HSE06": -0.03}, {"member": "cell 6, In 3 (6 O)", "r²SCAN": -0.32, "LAK": -0.31, "HSE06": -0.34}, {"member": "cell 6, In 8 (5 O)", "r²SCAN": 0.1, "LAK": 0.08, "HSE06": 0.12}, {"member": "cell 7, In 2 (6 O)", "r²SCAN": -0.18, "LAK": -0.17, "HSE06": -0.2}, {"member": "cell 7, In 31 (5 O)", "r²SCAN": 0.06, "LAK": 0.04, "HSE06": 0.08}, {"member": "cell 8, In 25 (6 O)", "r²SCAN": -0.15, "LAK": -0.16, "HSE06": -0.16}, {"member": "cell 8, In 8 (6 O)", "r²SCAN": 0.11, "LAK": 0.12, "HSE06": 0.11}], "agreement": {"margin": 0.05, "all methods": {"on_each_member's_sign": {"agree": 14, "disagree": 0, "too_close_to_tell": 2}, "on_each_pair's_order": {"agree": 101, "disagree": 0, "too_close_to_tell": 19}}, "LAK against r²SCAN": {"on_each_member's_sign": {"agree": 14, "disagree": 0, "too_close_to_tell": 2}, "on_each_pair's_order": {"agree": 102, "disagree": 0, "too_close_to_tell": 18}, "mean_difference": -0.00125, "mean_absolute_difference_as_percent_of_the_mean_size": 7.7, "mean_absolute_difference_in_changes_between_members_as_percent_of_their_mean_size": 8.3}, "HSE06 against r²SCAN": {"on_each_member's_sign": {"agree": 15, "disagree": 0, "too_close_to_tell": 1}, "on_each_pair's_order": {"agree": 102, "disagree": 0, "too_close_to_tell": 18}, "mean_difference": 0.00125, "mean_absolute_difference_as_percent_of_the_mean_size": 4.4, "mean_absolute_difference_in_changes_between_members_as_percent_of_their_mean_size": 5.1}}}, {"quantity": "the O 1s shift of an atom drawn at random, with the hole, in eV", "methods_and_checks": ["Plane-wave PAW DFT in VASP 6.6.1, with the potentials In_d, Ga_d_GW, Zn, O and H, at 450 eV, in a periodic amorphous cell of about 72 metal atoms, made self-consistent at the one k-point (¼, ¼, ¼). Each run begins with a rough one in PBEsol, which in a charged cell gives a BRMIX warning, as it starts from neutral atoms. Every run is a single point at a structure that r²SCAN relaxed in our DFT code, in a cell that a learned potential had quenched. r²SCAN and LAK are meta-GGAs, and HSE06 is a screened hybrid. A shift is a core electron's binding energy, as XPS sees it, less its element's mean in the perfect cell. An initial-state shift has no hole, and is that of the depth of r²SCAN's 1s level, for the metals too. A shift with the hole comes from the cost in total energy of taking an electron from one atom's O 1s, In 3d, Ga 2p or Zn 2p shell and out of the cell, while the valence electrons relax, without spin, and the atoms and the other core electrons are held. That cost less the 1s level's depth is set against its mean over eight O, or two atoms of that metal, drawn at random from the perfect cell, and the difference is added to the initial-state shift. So a cell's drawn atoms of one element have the same mean shift in every method, and the methods' agreement on the metals is partly by construction. The crystals were relaxed in r²SCAN in VASP, and then run likewise. In, Ga and Zn count as bonded to O within 2.65, 2.35 and 2.5 Å, and to H within 2.45, 2.2 and 2.25, and H to O within 1.3. An initial-state shift can have the wrong sign beside a defect: in our first 450 or so defects, r²SCAN's hole added 0.4 to 1.0 eV at a hydroxyl, and took 0.3 to 1.0 eV from a metal with trapped electrons, 0.2 ± 0.1 from a hydride's metal and 0.1 ± 0.2 from an O beside a vacancy. Beside a charged defect that was alone, with no free carriers, the shifts would be roughly 0.2 eV higher for each positive charge and lower for each negative one, which can be 100% of them, and that isn't added. The few drawn atoms leave the zero of the shifts with a hole unsure by about 0.04 eV, or 8% of a shift of 0.5 eV. In five defects' cells, a cutoff of 600 eV or four k-points moved r²SCAN's shifts by at most 0.01 eV, or 2% of their mean size. Between gases, such shifts were within about 5% of those of PySCF with all electrons, though each metal had only two or three gases. No larger cell was tried, and no second code has repeated a film. Against hydroxyls' measured O 1s shifts in eight crystalline hydroxides and oxyhydroxides, r²SCAN's were 14% (0.16 eV) off on average, mostly too small, which passes our bar of 25%. LAK's and HSE06's were 12% off. In amorphous InGaZnO₄, ZnGa₂O₄ and ZnAl₂O₄, seven separations of O 1s from a metal's line, less the same in that metal's own oxide, were 92% (0.23 eV) off in r²SCAN, which misses that bar, though the sources themselves scatter by 0.1 to 0.3 eV. The shifts of metal–metal bonds in GaSe and InSe had the right sign and were 33% too small, but are too few for a test. No shift at a vacancy or a hydride was checked."], "members": [{"member": "cell 1, O 100 (In2Ga)", "r²SCAN": -0.58, "LAK": -0.58, "HSE06": -0.61}, {"member": "cell 1, O 101 (In3Ga)", "r²SCAN": 0.02, "LAK": 0.03, "HSE06": 0.04}, {"member": "cell 1, O 136 (InGa2)", "r²SCAN": 0.0, "LAK": -0.02, "HSE06": -0.01}, {"member": "cell 1, O 155 (InGa2)", "r²SCAN": 1.05, "LAK": 1.07, "HSE06": 1.09}, {"member": "cell 1, O 75 (In3)", "r²SCAN": -0.88, "LAK": -0.89, "HSE06": -0.89}, {"member": "cell 1, O 88 (InGa2)", "r²SCAN": -0.01, "LAK": 0.0, "HSE06": -0.02}, {"member": "cell 1, O 92 (In3)", "r²SCAN": -0.37, "LAK": -0.37, "HSE06": -0.38}, {"member": "cell 1, O 95 (In3Ga)", "r²SCAN": -0.11, "LAK": -0.13, "HSE06": -0.11}, {"member": "cell 2, O 108 (In2Ga2)", "r²SCAN": 0.05, "LAK": 0.02, "HSE06": 0.05}, {"member": "cell 2, O 122 (In3)", "r²SCAN": -0.52, "LAK": -0.52, "HSE06": -0.52}, {"member": "cell 2, O 132 (In2Ga)", "r²SCAN": 0.12, "LAK": 0.13, "HSE06": 0.11}, {"member": "cell 2, O 142 (Ga3)", "r²SCAN": 0.63, "LAK": 0.65, "HSE06": 0.62}, {"member": "cell 2, O 143 (In2Ga2)", "r²SCAN": 0.2, "LAK": 0.19, "HSE06": 0.2}, {"member": "cell 2, O 159 (In3Ga)", "r²SCAN": 0.13, "LAK": 0.13, "HSE06": 0.14}, {"member": "cell 2, O 169 (In3Ga)", "r²SCAN": 0.46, "LAK": 0.48, "HSE06": 0.47}, {"member": "cell 2, O 92 (InGa2)", "r²SCAN": -0.03, "LAK": -0.03, "HSE06": -0.04}, {"member": "cell 3, O 101 (In2Ga2)", "r²SCAN": 0.41, "LAK": 0.41, "HSE06": 0.42}, {"member": "cell 3, O 113 (In2Ga)", "r²SCAN": -0.27, "LAK": -0.26, "HSE06": -0.26}, {"member": "cell 3, O 126 (InGa2)", "r²SCAN": 0.07, "LAK": 0.06, "HSE06": 0.06}, {"member": "cell 3, O 150 (InGa2)", "r²SCAN": 0.17, "LAK": 0.18, "HSE06": 0.17}, {"member": "cell 3, O 152 (In3Ga)", "r²SCAN": 0.46, "LAK": 0.47, "HSE06": 0.46}, {"member": "cell 3, O 162 (In4)", "r²SCAN": -0.11, "LAK": -0.12, "HSE06": -0.11}, {"member": "cell 3, O 76 (InGa2)", "r²SCAN": 0.42, "LAK": 0.42, "HSE06": 0.42}, {"member": "cell 3, O 82 (In2Ga2)", "r²SCAN": 0.11, "LAK": 0.11, "HSE06": 0.11}, {"member": "cell 4, O 111 (In2Ga2)", "r²SCAN": 0.8, "LAK": 0.81, "HSE06": 0.83}, {"member": "cell 4, O 114 (InGa2)", "r²SCAN": 0.25, "LAK": 0.25, "HSE06": 0.25}, {"member": "cell 4, O 141 (In2Ga)", "r²SCAN": -0.62, "LAK": -0.64, "HSE06": -0.66}, {"member": "cell 4, O 144 (In2Ga)", "r²SCAN": -0.07, "LAK": -0.07, "HSE06": -0.08}, {"member": "cell 4, O 166 (In4)", "r²SCAN": -0.16, "LAK": -0.14, "HSE06": -0.15}, {"member": "cell 4, O 173 (In2Ga)", "r²SCAN": -0.32, "LAK": -0.33, "HSE06": -0.32}, {"member": "cell 4, O 175 (In2Ga)", "r²SCAN": -0.83, "LAK": -0.84, "HSE06": -0.86}, {"member": "cell 4, O 93 (In2Ga2)", "r²SCAN": 1.01, "LAK": 1.02, "HSE06": 1.04}, {"member": "cell 5, O 113 (In2Ga)", "r²SCAN": -0.28, "LAK": -0.27, "HSE06": -0.28}, {"member": "cell 5, O 115 (In2Ga2)", "r²SCAN": 0.47, "LAK": 0.48, "HSE06": 0.5}, {"member": "cell 5, O 126 (In2Ga)", "r²SCAN": -0.13, "LAK": -0.12, "HSE06": -0.13}, {"member": "cell 5, O 140 (In2Ga2)", "r²SCAN": 0.33, "LAK": 0.34, "HSE06": 0.34}, {"member": "cell 5, O 164 (InGa2)", "r²SCAN": -0.19, "LAK": -0.17, "HSE06": -0.21}, {"member": "cell 5, O 74 (InGa2)", "r²SCAN": 0.55, "LAK": 0.56, "HSE06": 0.59}, {"member": "cell 5, O 80 (In3)", "r²SCAN": -1.23, "LAK": -1.26, "HSE06": -1.26}, {"member": "cell 5, O 96 (In3)", "r²SCAN": -0.62, "LAK": -0.64, "HSE06": -0.63}, {"member": "cell 6, O 130 (In2Ga)", "r²SCAN": 0.01, "LAK": 0.02, "HSE06": 0.01}, {"member": "cell 6, O 144 (InGa2)", "r²SCAN": 0.35, "LAK": 0.35, "HSE06": 0.35}, {"member": "cell 6, O 146 (In2Ga2)", "r²SCAN": -0.01, "LAK": -0.03, "HSE06": -0.01}, {"member": "cell 6, O 149 (InGa2)", "r²SCAN": 0.45, "LAK": 0.45, "HSE06": 0.45}, {"member": "cell 6, O 159 (In3)", "r²SCAN": 0.03, "LAK": 0.03, "HSE06": 0.05}, {"member": "cell 6, O 167 (InGa2)", "r²SCAN": 0.14, "LAK": 0.15, "HSE06": 0.15}, {"member": "cell 6, O 168 (In3)", "r²SCAN": -0.35, "LAK": -0.34, "HSE06": -0.36}, {"member": "cell 6, O 170 (InGa2)", "r²SCAN": -0.26, "LAK": -0.28, "HSE06": -0.28}, {"member": "cell 7, O 101 (In3Ga)", "r²SCAN": -0.11, "LAK": -0.13, "HSE06": -0.11}, {"member": "cell 7, O 103 (In2Ga)", "r²SCAN": 0.09, "LAK": 0.09, "HSE06": 0.09}, {"member": "cell 7, O 147 (In2Ga)", "r²SCAN": 0.52, "LAK": 0.55, "HSE06": 0.55}, {"member": "cell 7, O 152 (Ga3)", "r²SCAN": 0.47, "LAK": 0.47, "HSE06": 0.47}, {"member": "cell 7, O 160 (In4)", "r²SCAN": 0.18, "LAK": 0.17, "HSE06": 0.2}, {"member": "cell 7, O 168 (InGa2)", "r²SCAN": -0.37, "LAK": -0.37, "HSE06": -0.38}, {"member": "cell 7, O 96 (In2Ga)", "r²SCAN": -0.44, "LAK": -0.45, "HSE06": -0.46}, {"member": "cell 7, O 98 (InGa2)", "r²SCAN": -0.2, "LAK": -0.2, "HSE06": -0.22}, {"member": "cell 8, O 104 (In2Ga2)", "r²SCAN": -0.01, "LAK": -0.03, "HSE06": -0.01}, {"member": "cell 8, O 109 (In2Ga)", "r²SCAN": -0.01, "LAK": -0.01, "HSE06": -0.02}, {"member": "cell 8, O 114 (InGa3)", "r²SCAN": 0.81, "LAK": 0.83, "HSE06": 0.83}, {"member": "cell 8, O 124 (In2Ga)", "r²SCAN": 0.04, "LAK": 0.05, "HSE06": 0.03}, {"member": "cell 8, O 128 (In2Ga2)", "r²SCAN": 0.93, "LAK": 0.94, "HSE06": 0.97}, {"member": "cell 8, O 161 (InGa2)", "r²SCAN": 0.22, "LAK": 0.23, "HSE06": 0.22}, {"member": "cell 8, O 164 (InGa3)", "r²SCAN": -0.2, "LAK": -0.21, "HSE06": -0.23}, {"member": "cell 8, O 87 (In2Ga2)", "r²SCAN": -0.12, "LAK": -0.14, "HSE06": -0.13}], "agreement": {"margin": 0.05, "all methods": {"on_each_member's_sign": {"agree": 53, "disagree": 0, "too_close_to_tell": 11}, "on_each_pair's_order": {"agree": 1842, "disagree": 0, "too_close_to_tell": 174}}, "LAK against r²SCAN": {"on_each_member's_sign": {"agree": 53, "disagree": 0, "too_close_to_tell": 11}, "on_each_pair's_order": {"agree": 1851, "disagree": 0, "too_close_to_tell": 165}, "mean_difference": 0.000156, "mean_absolute_difference_as_percent_of_the_mean_size": 3.1, "mean_absolute_difference_in_changes_between_members_as_percent_of_their_mean_size": 3.0}, "HSE06 against r²SCAN": {"on_each_member's_sign": {"agree": 53, "disagree": 0, "too_close_to_tell": 11}, "on_each_pair's_order": {"agree": 1856, "disagree": 0, "too_close_to_tell": 160}, "mean_difference": 0.0, "mean_absolute_difference_as_percent_of_the_mean_size": 3.7, "mean_absolute_difference_in_changes_between_members_as_percent_of_their_mean_size": 3.8}}}]}